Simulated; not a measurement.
{"formula": "YAg4Zn2", "space_group": "I4/mmm", "property": "orbital make-up of the electronic states", "method": {"name": "r²SCAN, with Löwdin's projections of the states", "program": "our DFT code", "known_error": "In our tests on 61 crystals, our DFT code and VASP agreed within 0.05 eV on a centre and 1 point on a share nine times in ten, but another choice of orbitals often changes a share by 10 to 60% of itself, and typically moves a centre by 0.1 eV, or by 0.3 for an early metal's d and 0.7 for a metal's p."}, "notes": ["Our DFT code projects the states on free atoms' orbitals, made orthogonal by Löwdin's method, and our own script averages over energy, so counts and shares are approximate.", "A shell's centre is the mean energy of the middle 80% of its filled states, over all its element's atoms, and its marks are the means around their 10% and 90% points. Its count includes its share of the bonds, so a formally empty shell has one too.", "In our tests against measurement (in arXiv:1505.05245 and arXiv:2007.11150), r²SCAN put the d states of Zn and Cd 1.6 to 3.2 eV too high.", "Energies are from the Fermi level, and states are counted down to −12 eV, or −17 for Y 4d and Zn 3d. A shell may have gaps between its marks, so its centre is a mean and needn't be a level. Weight in a distant band can pull a mark far out, and the centre too.", "Densities of states are of both spins, and are converged to about 5%, except beside narrow peaks and in dips. Those at the Fermi level are averaged over about 0.1 eV, so beside a steep edge they take in its tail.", "The d shell of Y is wide enough to take in part of the neighbours' states, so its weight in the filled states and at the Fermi level can be too high."], "caution": "Some of these results are doubtful; see the notes after them.", "structure": {"cell": {"a": 6.945, "c": 5.246}, "sites": [["Y", "2a", 0, 0, 0], ["Ag", "8h", 0.3032, 0.3032, 0], ["Zn", "4d", 0, 0.5, 0.25]], "relaxed_in": "r²SCAN", "starting_structure": "a calculated one from the Alexandria database"}, "values": {"filled_shells": {"Y 4d": {"electrons_per_atom": 2.3, "centre_eV": -2.39, "lower_mark_eV": -6.2, "upper_mark_eV": -0.2}, "Ag 4d": {"electrons_per_atom": 9.8, "centre_eV": -5.26, "lower_mark_eV": -6.3, "upper_mark_eV": -4.1}, "Zn 3d": {"electrons_per_atom": 10.0, "centre_eV": -7.57, "lower_mark_eV": -7.9, "upper_mark_eV": -6.9}}, "states_at_the_fermi_level_per_eV_per_atom": 0.48, "mean_states_per_eV_per_atom_in_ranges_from_the_fermi_level": {"−1.5 to 0 eV": 0.34, "−0.3 to 0 eV": 0.41, "0 to 0.3 eV": 0.46, "0 to 1.5 eV": 0.34}, "shares_at_the_fermi_level_percent": {"Y 4d": 38, "Ag 4d": 6, "the rest": 56}, "states_at_the_fermi_level_per_eV_per_atom_of_its_element": {"Y 4d": 1.29, "Ag 4d": 0.047, "Zn 3d": 0.006}}, "ground_state": {"method": "r²SCAN", "program": "our DFT code", "energy_above_hull_meV_per_atom": 46, "magnetic_order": "none"}, "notes_on_the_results": {"notes": ["Within 1.5 eV of the Fermi level the density of states, per eV and atom and averaged over about 0.1 eV, is highest (0.48) at +0.05 eV. Within 1.5 eV of the Fermi level it is lowest (0.25) at −1.40 eV.", "The rest of the states lies in shells that aren't named, such as most elements' outer s, or in no orbital, as between the atoms. At the Fermi level it is so large that the named shells are a poor description. Most metals' empty p shells aren't projected on, so their neighbours' counts and shares take in part of that weight."]}, "run_times": {"this_property": ["Our DFT code, r²SCAN single point with density of states (7 atoms, 9×9×9 k-mesh, 16×16×16 k-mesh for the density of states): 19 s on 16 vCPUs (AMD EPYC)."]}}